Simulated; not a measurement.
{"formula": "Zr2Ni3CuAl2", "space_group": "P3m1", "property": "orbital make-up of the electronic states", "method": {"name": "r²SCAN, with Löwdin's projections of the states", "program": "our DFT code", "known_error": "In our tests on 61 crystals, our DFT code and VASP agreed within 0.05 eV on a centre and 1 point on a share nine times in ten, but another choice of orbitals often changes a share by 10 to 60% of itself, and typically moves a centre by 0.1 eV, or by 0.3 for an early metal's d and 0.7 for a metal's p."}, "notes": ["Our DFT code projects the states on free atoms' orbitals, made orthogonal by Löwdin's method, and our own script averages over energy, so counts and shares are approximate.", "A shell's centre is the mean energy of the middle 80% of its filled states, over all its element's atoms, and its marks are the means around their 10% and 90% points. Its count includes its share of the bonds, so a formally empty shell has one too.", "Energies are from the Fermi level, and states are counted down to −12 eV, or −17 for Zr 4d and Al 3p. A shell may have gaps between its marks, so its centre is a mean and needn't be a level. Weight in a distant band can pull a mark far out, and the centre too.", "Densities of states are of both spins, and are converged to about 5%, except beside narrow peaks and in dips. Those at the Fermi level are averaged over about 0.1 eV, so beside a steep edge they take in its tail.", "The rest of the states lies in shells that aren't named, such as most elements' outer s, or in no orbital, as between the atoms. Most metals' empty p shells aren't projected on, so their neighbours' counts and shares take in part of that weight."], "values": {"filled_shells": {"Zr 4d": {"electrons_per_atom": 3.1, "centre_eV": -2.4, "lower_mark_eV": -5.1, "upper_mark_eV": -0.4}, "Ni 3d": {"electrons_per_atom": 8.8, "centre_eV": -2.15, "lower_mark_eV": -3.5, "upper_mark_eV": -1.2}, "Cu 3d": {"electrons_per_atom": 9.6, "centre_eV": -3.69, "lower_mark_eV": -4.4, "upper_mark_eV": -2.4}, "Al 3p": {"electrons_per_atom": 2.6, "centre_eV": -2.95, "lower_mark_eV": -5.7, "upper_mark_eV": -0.4}}, "states_at_the_fermi_level_per_eV_per_atom": 0.36, "mean_states_per_eV_per_atom_in_ranges_from_the_fermi_level": {"−1.5 to 0 eV": 0.82, "−0.3 to 0 eV": 0.63, "0 to 0.3 eV": 0.44, "0 to 1.5 eV": 0.4}, "shares_at_the_fermi_level_percent": {"Zr 4d": 38, "Ni 3d": 25, "Al 3p": 20, "Cu 3d": 2, "the rest": 14}, "states_at_the_fermi_level_per_eV_per_atom_of_its_element": {"Zr 4d": 0.56, "Ni 3d": 0.25, "Cu 3d": 0.065, "Al 3p": 0.29}}, "structure": {"cell": {"a": 4.11, "c": 8.026}, "sites": [["Zr", "1a", 0, 0, 0], ["Zr", "1b", "1/3", "2/3", 0.4875], ["Ni", "1a", 0, 0, 0.326], ["Ni", "1a", 0, 0, 0.6638], ["Ni", "1b", "1/3", "2/3", 0.156], ["Cu", "1b", "1/3", "2/3", 0.8265], ["Al", "1c", "2/3", "1/3", 0.244], ["Al", "1c", "2/3", "1/3", 0.7288]], "relaxed_in": "r²SCAN", "starting_structure": "a calculated one from the Open Quantum Materials Database"}, "ground_state": {"method": "r²SCAN", "program": "our DFT code", "energy_above_hull_meV_per_atom": 0, "magnetic_order": "none"}, "notes_on_the_results": {"notes": ["Within 1.5 eV of the Fermi level the density of states, per eV and atom and averaged over about 0.1 eV, is highest (2.05) at the lower end of that range. Within 1.5 eV of the Fermi level it is lowest (0.21) at +1.45 eV."]}, "run_times": {"this_property": ["Our DFT code, r²SCAN single point with density of states (8 atoms, 500 k-points, 2,592-point k-mesh for the density of states): 25 s on 16 vCPUs (AMD EPYC)."]}}